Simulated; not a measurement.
{"formula": "KBi2CuS4", "space_group": "Cmc2_1", "property": "large polarons", "method": {"name": "r²SCAN, by Fröhlich's model and Feynman's solution of it, from the band masses, the Born charges and the vibrations at Γ", "program": "dft", "known_error": "In our tests on six simple semiconductors and halides, the electrons' coupling lay within 20% of the value that follows from measurements in five (listed by Devreese, arXiv:cond-mat/0004497) and was half of it in CuCl (whose measured phonon we took from memory), and holes, edges of d or f bands and compounds of Pb, Bi or Po weren't tested."}, "notes": ["Spin–orbit coupling is left out. Where an edge is made of the levels of Bi, other than s levels, it can change that carrier's mass severalfold, and the other values change with the mass.", "Masses are in electron masses, at the polar phonons' energy from each band edge, and α is the Fröhlich coupling. The model leaves out short-range forces, which can trap a carrier whatever its α.", "Here k is in the reciprocal vectors of the cell that is given.", "The remaining notes are on the crystal's structure and ground state.", "The ground state's two gaps alone don't show whether spin–orbit coupling has inverted the bands.", "r²SCAN puts Cu's and Ag's filled d levels too high, so such a compound's gap is typically 0.6 to 1.1 eV too narrow, and can close.", "With spin–orbit coupling a gap in r²SCAN is usually too narrow, unless the bands are inverted, so it needn't be nearer the real one than the gap without."], "caution": "Some of these results are doubtful; see the notes after them.", "structure": {"cell": {"a": 4.022, "b": 13.821, "c": 14.33}, "sites": [["K", "4a", 0, 0.1112, 0], ["Bi", "4a", 0, 0.3493, 0.2098], ["Bi", "4a", 0, 0.3817, 0.827], ["Cu", "4a", 0, 0.1486, 0.5262], ["S", "4a", 0, 0.0158, 0.78], ["S", "4a", 0, 0.2546, 0.373], ["S", "4a", 0, 0.2671, 0.6431], ["S", "4a", 0, 0.4289, 0.0065]], "relaxed_in": "r²SCAN", "starting_structure": "a measured one from the Crystallography Open Database"}, "values": {"electron_frohlich_coupling": 1.34, "electron_polaron_binding_meV": 35, "electron_polaron_mass_m_e": 0.48, "hole_frohlich_coupling": null, "hole_polaron_binding_meV": null, "hole_polaron_mass_m_e": null, "mean_longitudinal_polar_phonon_meV": 26}, "ground_state": {"method": "r²SCAN", "program": "dft", "energy_above_hull_meV_per_atom": 1, "magnetic_order": "none"}, "notes_on_the_results": {"notes": ["ε∞ is 9.91 and ε₀ is 94.2, and 1/ε∞ − 1/ε₀, as a mean over directions, is 0.0860. The longitudinal polar modes that screen most lie between 12 and 34 meV.", "Electrons, at the zone-boundary point k = (0, 1, 0): the conductivity mass is 0.35, and α uses ⟨√m⟩² = 0.45. Summed over the polar modes, α is 1.34, and with a mean phonon of 25 meV the length √(ħ/2mω) is 18.3 Å. The polaron is bound by 34.7 meV, and its mass is 0.48. With the band's anisotropy, the coupling adds to the polaron's mass, to first order, as α = 1.80 would in a round band. By direction and band, the masses run from about 0.16 to 2.1 or more, so one mass stands for them only roughly.", "Holes, at the zone-boundary point k = (0, 1, 0): by our interpolation, one of their bands is flat, or curves the other way, in some direction, so no mass is given, and the model isn't applied.", "Each band within 0.12 eV of an edge is calculated out to 0.4 Å⁻¹ from it, and interpolated smoothly between the calculated directions. The conductivity mass is from the carriers' mean squared speed in those bands, by Boltzmann's weights. Their kT is set to two fifths of the phonons' energy, so that a parabolic band's current would be carried at that energy.", "For the coupling and the range of masses, a band is taken as a parabola in each direction, which understates α and the polaron's mass where it flattens further out. Where it doesn't reach the phonons' energy, the parabola is fitted where it comes nearest to that, and is rough. In the coupling, a split-off band counts by its Boltzmann factor at 300 K, or is left out if it's over 0.04 eV away and flat in some direction. A polaron's mass is the conductivity mass times the factor that Feynman's whole solution gives for the ellipsoid that best fits its band.", "With so narrow a calculated gap, ε∞ and a light band's mass can be far off, and the polarons' values with them.", "Spin–orbit coupling more than halves the gap in r²SCAN, so these values, which leave it out, may be far off."]}, "run_times": {"this_property": ["r²SCAN DFPT Γ-point phonons, permittivity and Born charges with their ground state (16 atoms, 80 k-points, 363-point k-mesh for the density and further k-points of its own for the field's response): 12 s on one H100 GPU.", "r²SCAN DFPT Γ-point phonons with their ground state (16 atoms, 240 k-points): 2.5 min on 16 vCPUs (AMD EPYC).", "r²SCAN single point with band energies (16 atoms, 80 k-points, bands at 56 k-points): 49 s on 4 vCPUs (Intel Xeon 6975P-C).", "r²SCAN single point with band energies (16 atoms, 80 k-points, bands at 169 k-points): 3.3 min on 4 vCPUs (Intel Xeon).", "Together these used 57 vCPU-minutes and 12 s of an H100."]}}